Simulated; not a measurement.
{"formula": "Li4RhZrO6", "space_group": "C2", "property": "orbital make-up of the electronic states", "method": {"name": "r²SCAN, with Löwdin's projections of the states", "program": "our DFT code", "known_error": "In our tests on 61 crystals, our DFT code and VASP agreed within 0.05 eV on a centre and 1 point on a share nine times in ten, but another choice of orbitals often changes a share by 10 to 60% of itself, and typically moves a centre by 0.1 eV, or by 0.3 for an early metal's d and 0.7 for a metal's p."}, "notes": ["Our DFT code projects the states on free atoms' orbitals, made orthogonal by Löwdin's method, and our own script averages over energy, so counts and shares are approximate.", "A shell's centre is the mean energy of the middle 80% of its filled states, over all its element's atoms, and its marks are the means around their 10% and 90% points. Its count includes its share of the bonds, so a formally empty shell has one too.", "What a shell has below the lowest energy that is counted, as in the 2s bands of N, O and F, is left out, so its count can be short.", "Energies are from the valence-band top, and states are counted down to −12 eV. A shell may have gaps between its marks, so its centre is a mean and needn't be a level. Weight in a distant band can pull a mark far out, and the centre too.", "The shares of the highest filled and the lowest empty state are means over any states that are degenerate with them. Those within 0.3 eV can differ, since a flatter band nearby can outweigh that state.", "The rest of the states lies in shells that aren't named, such as most elements' outer s, or in no orbital, as between the atoms. Most metals' empty p shells aren't projected on, so their neighbours' counts and shares take in part of that weight.", "The remaining notes are on the crystal's structure and ground state.", "r²SCAN can choose the wrong magnetic order, or give one to a crystal that really has none."], "caution": "The crystal's structure or ground state is in some doubt; see the notes after the results.", "values": {"filled_shells": {"Rh 4d": {"electrons_per_atom": 7.0, "centre_eV": -3.41, "lower_mark_eV": -5.7, "upper_mark_eV": -0.3}, "Zr 4d": {"electrons_per_atom": 1.9, "centre_eV": -4.12, "lower_mark_eV": -5.6, "upper_mark_eV": -2.2}, "O 2p": {"electrons_per_atom": 5.0, "centre_eV": -3.12, "lower_mark_eV": -5.3, "upper_mark_eV": -1.3}}, "shares_within_0.3_eV_of_the_valence_band_top_percent": {"Rh 4d": 51, "O 2p": 45, "Zr 4d": 1, "the rest": 3}, "shares_within_0.3_eV_of_the_conduction_band_bottom_percent": {"Rh 4d": 58, "O 2p": 39, "Zr 4d": 1, "the rest": 3}, "shares_of_the_highest_filled_state_percent": {"Rh 4d": 51, "O 2p": 46, "Zr 4d": 1, "the rest": 3}, "shares_of_the_lowest_empty_state_percent": {"Rh 4d": 59, "O 2p": 36, "Zr 4d": 1, "the rest": 3}, "other_spins_edge_below_the_valence_band_top_eV": 0.21, "other_spins_edge_above_the_conduction_band_bottom_eV": 2.05, "top_and_bottom_have_opposite_spins": false}, "structure": {"cell": {"a": 5.175, "b": 8.994, "c": 5.169, "beta": 108.62}, "sites": [["Li", "2a", 0, 0, 0], ["Li", "2a", 0, 0.3129, 0], ["Li", "2a", 0, 0.6856, 0], ["Li", "2b", 0, 0.1617, 0.5], ["Rh", "2b", 0, 0.8282, 0.5], ["Zr", "2b", 0, 0.4989, 0.5], ["O", "4c", 0.235, 0.6673, 0.744], ["O", "4c", 0.2417, 0.8319, 0.2666], ["O", "4c", 0.2401, 0.9861, 0.7359]], "relaxed_in": "r²SCAN", "starting_structure": "a calculated one from the Open Quantum Materials Database"}, "ground_state": {"method": "r²SCAN", "program": "our DFT code", "energy_above_hull_meV_per_atom": 29, "magnetic_order": "ferromagnetic", "kind_of_order_is_decided_in_this_method": false}, "notes_on_the_results": {"notes": ["The remaining notes are on the crystal's structure and ground state.", "The magnetic order is undecided, since an order that lay near or below parallel spins in rougher runs has no final run on this structure.", "A distortion to a lower symmetry strains the crystal by up to 0.3% and shifts atoms by up to 0.05 Å, which is averaged out in the structure that is given.", "Without a U, the gap in r²SCAN of a compound with moments on an open d shell can be several times too narrow.", "The ground state leaves out spin–orbit coupling, which is strong on Rh, and can change or remove the moments, and with them the order and any gap."]}, "run_times": {"this_property": ["Our DFT code, r²SCAN single point with density of states (24 atoms, 144 k-points, 924-point k-mesh for the density of states, spin-polarised): 6.7 min on 16 vCPUs (Intel Xeon)."]}}